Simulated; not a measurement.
{"material": "amorphous P₀.₈Ti₀.₂O₂.₄ on Si", "family": "amorphous insulators on silicon, germanium and other cubic channels", "design": {"channel": "Si", "host": "P", "guest": "Ti", "share": 0.2, "nitrogen": 0}, "what": "band alignment of amorphous P₀.₈Ti₀.₂O₂.₄ and Si(001), as the mean of 10 stacks", "method": "A stack is periodic, with two abrupt interfaces on Si(001), and has no native oxide, interlayer, hydrogen or fixed charge. The insulator has just enough extra anions to take the electrons of the faces' cut bonds. The insulator was melted and quenched between the faces by the learned potential PET-MAD, with every mass set to 25 u, under restraints that keep the channel whole, its back bonds free of anions, the anions apart and the film unpolarised. Then r²SCAN relaxed it for up to about eight steps at one k-point, with the channel's inner planes held, and lined up the two sides by the potentials at their atoms. The insulator's edges are medians over 6 cells of the glass alone, which PET-MAD quenched and r²SCAN relaxed. They are from PBE0 with 1/ε∞ of exact exchange, in one snapshot of PET-MAD's zero-point and 300 K vibrations. The channel's edges are HSE06's at r²SCAN's lattice, with the valence edge raised as spin–orbit coupling raises r²SCAN's. The code is our DFT code, but for the channel's lattice and spin–orbit shift and the glass's ε∞, which are VASP's. The optical permittivity is from r²SCAN in VASP.", "check_against_measurements": {"summary": "This method failed its check, against internal photoemission from one group on 12 channels and photoemission from seven groups on silicon. Between channels, a change in the insulator's conduction edge over the channel's valence edge was 0.68 eV off (root mean square), where 0.5 was allowed and predicting no change gives 0.70. A change of insulator was 0.69 eV off for electrons, against 0.64, and 0.87 for holes, against 0.92. Without silica, both were about twice as far off as predicting no change. Against internal photoemission, the conduction edges of insulators other than silica lay 0.5 eV too low on silicon, on average, and 0.5 eV too high on germanium. Barriers for holes were 0.7 eV too high on average, and Al₂O₃'s and HfO₂'s on silicon 0.9 to 2.3 eV too high. Nine of the alloy channels weren't compared, SiGe among them. The channel's gap, which the barrier for electrons subtracts, is unchecked, as are the density, the permittivity and the bonds.", "properties": {}}, "caveats": ["The potential feels no long-range field, and it sets where the ions near the interface end up, and so the interface's dipole. Melting eight pairs again in r²SCAN moved their mean barriers by up to 0.7 eV, and the standard errors leave that out.", "A stack has a gap if r²SCAN gives it over 0.3 eV at its one k-point. The others are averaged in, and the mean is unsound if they are the majority.", "By our own rule, a cell is partly crystallised if its cations' strongest Bragg peak is over half a perfect crystal's. Glassy ones have 0.15 to 0.4 of it, and some lie between.", "The hybrid's gaps of these glasses can miss those of real films by about 2 eV either way. Silica's is 9.9 eV against a measured 8.9 (Afanas'ev and Stesmans, 2000)."], "percent_of_stacks_with_a_gap": 0.0, "channel_gap_ev": 1.117, "values": {"electron_barrier_ev": null, "hole_barrier_ev": null, "insulator_gap_ev": 6.539, "density_g_cm3": 2.097, "optical_permittivity": 2.366}, "standard_errors_of_sampling": {"electron_barrier_ev": 0.303, "hole_barrier_ev": 0.249, "insulator_gap_ev": 0.272, "density_g_cm3": 0.043, "optical_permittivity": 0.049}, "standard_deviation_between_stacks_ev": 0.733, "with_the_glass_edges_from": {"r2scan": {"electron_barrier_ev": null, "hole_barrier_ev": null}, "hse06": {"electron_barrier_ev": null, "hole_barrier_ev": null}, "dielectric_dependent_pbe0_at_rest": {"electron_barrier_ev": null, "hole_barrier_ev": null}}, "partly_crystallised_but_counted_with_the_rest": {"stacks": "0 of 10", "cells_of_the_glass": "0 of 6"}, "definitions": "The barrier for holes is the channel's valence edge less the insulator's, and that for electrons is the insulator's conduction edge less the channel's. By our own rule, the glass's valence edge passes over one filled level for every 20 anions, which in oxides usually puts it 0.2 to 0.7 eV under the highest, and with nitrogen can put it further. Its conduction edge passes over up to as many empty levels that are spread over fewer than ten atoms.", "notes_on_the_results": {"why_null": "Most of this design's stacks have no gap, so charge can cross their interfaces and pin the line-up. The mean barriers are left null, as are those of each stack with no gap."}, "run_times": ["r²SCAN and HSE06 on the channel's crystal in our DFT code (8 atoms): 26 s on 16 vCPUs (Intel Xeon).", "melt, quench and vibrations of the glass with PET-MAD, 6 runs (102 atoms): 965 to 1,821 s each on 4 vCPUs (AMD EPYC, Intel Xeon).", "r²SCAN relaxation of the glass in our DFT code, 6 runs (102 atoms): 288 to 1,166 s each on 16 vCPUs (AMD EPYC, Intel Xeon).", "levels of the glass in our DFT code, once with HSE06 and twice with dielectric-dependent PBE0, 6 runs (102 atoms): 188 to 646 s each on 16 vCPUs (AMD EPYC, Intel Xeon).", "melt and quench of the insulator on the channel with PET-MAD, 10 runs (223 atoms): 988 to 1,651 s each on 16 vCPUs (AMD EPYC).", "r²SCAN relaxation of the stack in our DFT code, 10 runs (223 atoms): 173 to 379 s each on 16 vCPUs (AMD EPYC, Intel Xeon)."]}